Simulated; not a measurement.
{"material": "CuAl2", "space_group": "I4/mcm (140)", "method": "Plane-wave PAW DFT in our DFT code, on a perfect, fully ordered crystal, which may really be disordered, or stable only at another pressure or temperature. The main method, r²SCAN, relaxed it at 0 K within its space group, and searched its primitive cell for a lower electronic or magnetic state. Its Fermi surface is in r²SCAN, PBEsol, LAK (the meta-GGA of Lebeda, Aschebrock and Kümmel) and HSE06, all from that structure and any moments, with no further search. Spin–orbit coupling is left out unless it's named. The interpolated bands were cut into sheets at a row of energies, for a thermal mean at 295 K, and Chambers's formula was summed over the electrons' semiclassical orbits on them, without magnetic breakdown. Except in any section on phonons, the scattering isn't calculated. Every state is assumed to have either the same mean free path λ or the same relaxation time, whose size then cancels from the weak-field Hall coefficient. In r²SCAN, PBEsol, LAK and HSE06 the sheets are the program's coarser ones, since the run with the usual ones failed. The Hall tensors for assumed scattering in r²SCAN, PBEsol, LAK and HSE06, at 295 K, and any bands' parts of them, come instead from further runs, in which our own code summed the weak-field limit of Chambers's formula over the sheets' triangles, with no orbits. Those sheets were cut at the usual accuracy, though in r²SCAN, PBEsol, LAK and HSE06 without the program's optional refinement.", "definitions": "The Hall tensor R is that of E = (R B) × J, and is negative for electrons. Its mean is a third of its trace. The Hall density is 1/|eR|, from that mean, and counts the carriers only for a single round pocket. ρλ is the resistivity times an equal path, and its mean is that of the mean conductivity. The Hall mobility is the size of the mean R over the mean resistivity, so in an anisotropic metal it mixes directions. It's left out where the anisotropy is extreme, or puts it above the mobility for every choice of axes. The ballistic conductance is per area of the named plane. x lies along a, y in the plane of a and b, and z at right angles to both.", "tests": "Our tests, as shares of a Hall tensor's largest component (or of 0.5e-10 m³/C, if that is more), for assumed scattering: in the main method, finer meshes and sheets moved about 4,000 metals' tensors at 0 K by a median 0.3%, about one in 100 by over 10%, and the worst by 56%. Our own sum over the triangles stands in for the orbits where the usual sheets failed, where ρλ differs over tenfold between directions, or where the tensors at 0 and 295 K lie very far apart. In PBEsol, VASP with BoltzTraP2 repeated 131 cells of up to 8 atoms within a median 2.5% for equal paths and 5% for equal times, though a tenth were over about 20% off, and the worst 73%. The finer settings moved the mean transverse magnetoresistance at 100 T nm by a median 0.3% of itself and up to 20%, where it's over 0.001%. HSE06's k-mesh is twice as coarse as the others', and neither it nor the phonons' meshes were tested.", "lab_check": "Our Hall coefficients missed their lab check, which was fixed beforehand for equal paths. In 15 nonmagnetic compounds at room temperature, two of them silicides and none an aluminide, the main method's differed from the measured ones by a median 59%, with one sign wrong, and 5 of 14 elements' signs were wrong too. For equal times the compounds' differed by 57%, with no sign wrong. With the phonons' own scattering they differed by 39%, with no sign wrong, in the 14 that gave a value. Most of the measurements are of films or were read off figures, and three doubtful ones were left out. Other studies of three of our worst misses, which we looked for only afterwards, differ from those used by up to tenfold and lie nearer to ours, so these figures may overstate our errors up to twofold.", "series": ["Wiring metals, liners' compounds and the leading candidates: Hall coefficients", "The Al–Cu system: Hall coefficients"], "doubts": ["Some of these results are doubtful; see the notes after them."], "with_the_phonons'_scattering": {"method": "The linearised Boltzmann equation was solved at 295 K, at each functional's own 0 K lattice and without spin–orbit coupling, with harmonic phonons and their couplings from density-functional perturbation theory. It leaves out thermal expansion, anharmonicity, defects and all other scattering. The mean free path is ρλ over the resistivity, averaged over three axes.", "by_method": {"r²SCAN": {"Hall_coefficient_1e-10_m3_C": {"field along a": 0.708, "field along c": -0.45, "mean": 0.322}, "resistivity_uohm_cm": {"along a": 5.51, "along c": 5.27, "mean": 5.43}, "mean_free_path_nm": 14.5, "Hall_mobility_cm2_V_s": 5.9, "cell_lengths_A": [6.001, 6.001, 4.8]}}, "the_resistivity's_lab_check": "This method missed its lab check. At room temperature the main method differed from the measured phonon-limited resistivities of 10 compounds by a factor of 1.6 on average (7 too low). Studies of one compound can differ by 70%. It differed from 16 less certain values, most of which include defects' resistance, by a factor of 1.9 on average (15 too low)."}, "Hall_coefficient_at_295_K_for_assumed_scattering_1e-10_m3_C": {"r²SCAN": {"equal_mean_free_paths": {"field along a": 0.857, "field along c": 0.072, "mean": 0.595}, "equal_relaxation_times": {"field along a": 0.702, "field along c": -0.08, "mean": 0.441}}, "PBEsol": {"equal_mean_free_paths": {"field along a": 0.912, "field along c": -0.003, "mean": 0.607}, "equal_relaxation_times": {"field along a": 0.639, "field along c": -0.178, "mean": 0.366}}, "LAK": {"equal_mean_free_paths": {"field along a": 0.961, "field along c": 0.093, "mean": 0.671}, "equal_relaxation_times": {"field along a": 0.828, "field along c": -0.041, "mean": 0.539}}, "HSE06": {"equal_mean_free_paths": {"field along a": 1.0, "field along c": -0.037, "mean": 0.657}, "equal_relaxation_times": {"field along a": 0.705, "field along c": -0.244, "mean": 0.388}}}, "its_mean_for_equal_paths": {"sign": "All 4 methods with a value have it positive, though they share that assumption.", "range_across_methods_1e-10_m3_C": 0.076, "as_percent_of_their_mean_size": 12.0}, "from_that_mean": {"r²SCAN": {"sign": "as of holes", "Hall_density_1e22_per_cm3": 10.5, "Hall_density_per_atom": 1.51, "Hall_mobility_for_each_nm_of_path_cm2_V_s": 0.761}, "PBEsol": {"sign": "as of holes", "Hall_density_1e22_per_cm3": 10.3, "Hall_density_per_atom": 1.48, "Hall_mobility_for_each_nm_of_path_cm2_V_s": 0.802}, "LAK": {"sign": "as of holes", "Hall_density_1e22_per_cm3": 9.3, "Hall_density_per_atom": 1.34, "Hall_mobility_for_each_nm_of_path_cm2_V_s": 0.842}, "HSE06": {"sign": "as of holes", "Hall_density_1e22_per_cm3": 9.5, "Hall_density_per_atom": 1.37, "Hall_mobility_for_each_nm_of_path_cm2_V_s": 0.852}}, "by_band_in_r²SCAN_for_equal_paths": {"about": "The bands near the Fermi level, upwards in energy, but for those with next to no part. Two that a screw axis sticks together on a face of the zone count as one.", "bands": [{"percent_of_the_conductivity": 1.3, "part_of_the_mean_Hall_coefficient_1e-10_m3_C": 0.167}, {"percent_of_the_conductivity": 3.5, "part_of_the_mean_Hall_coefficient_1e-10_m3_C": 0.398}, {"percent_of_the_conductivity": 55.8, "part_of_the_mean_Hall_coefficient_1e-10_m3_C": 1.19}, {"percent_of_the_conductivity": 34.8, "part_of_the_mean_Hall_coefficient_1e-10_m3_C": -0.85}, {"percent_of_the_conductivity": 4.6, "part_of_the_mean_Hall_coefficient_1e-10_m3_C": -0.304}, {"percent_of_the_conductivity": 0.0, "part_of_the_mean_Hall_coefficient_1e-10_m3_C": -0.006}]}, "magnetoresistance": {"about": "The rise of the resistivity in a field, in % and to no finer than 0.001, for equal paths. It depends only on the field times the path. A mean is over fields and currents along x, y and z. These values have no lab check.", "transverse_mean": {"r²SCAN": {"100 T nm": 2.3, "1000 T nm": 53.0}, "PBEsol": {"100 T nm": 2.5, "1000 T nm": 53.0}, "LAK": {"100 T nm": 2.3, "1000 T nm": 52.0}, "HSE06": {"100 T nm": 2.4, "1000 T nm": 52.0}}, "longitudinal_mean": {"r²SCAN": {"100 T nm": 1.8, "1000 T nm": 31.0}, "PBEsol": {"100 T nm": 1.9, "1000 T nm": 31.0}, "LAK": {"100 T nm": 1.7, "1000 T nm": 31.0}, "HSE06": {"100 T nm": 1.9, "1000 T nm": 31.0}}, "in_r²SCAN_at_100_T_nm": {"field along x": {"current along x": 1.9, "current along y": 2.4, "current along z": 2.8}, "field along y": {"current along x": 2.4, "current along y": 1.9, "current along z": 2.8}, "field along z": {"current along x": 1.9, "current along y": 1.9, "current along z": 1.7}}}, "Fermi_surface": {"r²SCAN": {"rho_lambda_1e-16_ohm_m2": {"along a": 8.42, "along c": 6.86, "mean": 7.82}, "mean_speed_1e5_m_s": 12.1, "ballistic_conductance_1e15_S_m2": {"(001)": 1.1, "(100)": 0.931, "(110)": 0.894, "(101)": 0.976, "(111)": 0.969}}, "PBEsol": {"rho_lambda_1e-16_ohm_m2": {"along a": 8.14, "along c": 6.63, "mean": 7.57}, "mean_speed_1e5_m_s": 11.7, "ballistic_conductance_1e15_S_m2": {"(001)": 1.13, "(100)": 0.962, "(110)": 0.92, "(101)": 1.01, "(111)": 1.0}}, "LAK": {"rho_lambda_1e-16_ohm_m2": {"along a": 8.56, "along c": 7.02, "mean": 7.98}, "mean_speed_1e5_m_s": 12.0, "ballistic_conductance_1e15_S_m2": {"(001)": 1.07, "(100)": 0.914, "(110)": 0.88, "(101)": 0.956, "(111)": 0.95}}, "HSE06": {"rho_lambda_1e-16_ohm_m2": {"along a": 8.29, "along c": 6.77, "mean": 7.71}, "mean_speed_1e5_m_s": 13.7, "ballistic_conductance_1e15_S_m2": {"(001)": 1.11, "(100)": 0.947, "(110)": 0.903, "(101)": 0.99, "(111)": 0.983}}}, "at_0_K": {"Hall_coefficient_1e-10_m3_C": {"r²SCAN": {"equal_mean_free_paths": {"field along a": 0.86, "field along c": 0.082, "mean": 0.6}, "equal_relaxation_times": {"field along a": 0.703, "field along c": -0.069, "mean": 0.446}}}, "largest_change_of_a_component_with_finer_meshes_and_sheets_in_r²SCAN": {"equal_mean_free_paths": {"1e-10_m3_C": 0.002, "percent_of_the_largest_component": 0.2}, "equal_relaxation_times": {"1e-10_m3_C": 0.001, "percent_of_the_largest_component": 0.2}}}, "second_code": {"method": "VASP 6.6.1's PBEsol bands on the same structure, interpolated by BoltzTraP2 and summed at 295 K by our own code. That interpolation converges slowly where bands cross, so its values on a coarser mesh are given too.", "Hall_coefficient_1e-10_m3_C_from_5000_distinct_k_points": {"equal_mean_free_paths": {"field along a": 0.911, "field along c": -0.101, "mean": 0.574}, "equal_relaxation_times": {"field along a": 0.781, "field along c": -0.258, "mean": 0.435}}, "Hall_coefficient_1e-10_m3_C_from_2262_distinct_k_points": {"equal_mean_free_paths": {"field along a": 0.944, "field along c": -0.005, "mean": 0.628}, "equal_relaxation_times": {"field along a": 0.891, "field along c": -0.245, "mean": 0.512}}, "largest_difference_from_dft's_PBEsol_as_percent_of_its_largest_component": {"equal_mean_free_paths": 11.0, "equal_relaxation_times": 22.0}}, "copper_calculated_likewise": {"Hall_coefficient_at_295_K_1e-10_m3_C": {"with_the_phonons'_scattering": {"r²SCAN": -0.399, "PBEsol": -0.389, "RPBE": -0.477}, "equal_mean_free_paths": {"r²SCAN": -0.357, "PBEsol": -0.358, "LAK": -0.35, "HSE06": -0.375}, "equal_relaxation_times": {"r²SCAN": -0.452, "PBEsol": -0.453, "LAK": -0.444, "HSE06": -0.472}}, "transverse_magnetoresistance_at_100_T_nm_percent": {"r²SCAN": 0.027, "PBEsol": 0.027, "LAK": 0.027, "HSE06": 0.028}}, "structure_in_r²SCAN": {"conventional_cell": {"lengths_A": [6.0014, 6.0014, 4.7997], "angles_deg": [90.0, 90.0, 90.0]}, "primitive_vectors_A": [[-3.0007, 3.0007, 2.3999], [3.0007, -3.0007, 2.3999], [3.0007, 3.0007, -2.3999]], "fractional_sites": [["Cu", 0.25, 0.25, 0.0], ["Cu", 0.75, 0.75, 0.0], ["Al", 0.6592, 0.1592, 0.8185], ["Al", 0.3408, 0.8408, 0.1815], ["Al", 0.1592, 0.3408, 0.5], ["Al", 0.8408, 0.6592, 0.5]]}, "notes_on_the_results": {"doubts": ["In HSE06 the program warned of a possible lower state, with a gap or unpaired spins, though true metals can get that warning too. None was searched for.", "For a field along at least one axis, the Hall coefficient's sign depends on the scattering.", "In r²SCAN its bands' parts of the mean Hall coefficient for equal paths nearly cancel, so unequal scattering could change even its sign."]}, "run_times": ["r²SCAN relaxation of the crystal, with a search for lower electronic states, in our DFT code (6 atoms): 178 s on 16 vCPUs (AMD EPYC).", "r²SCAN Fermi sheets at 295 K, with their orbits in a magnetic field, in our DFT code, in which at least one calculation stopped for want of memory: 103 s on 16 vCPUs (Intel Xeon).", "r²SCAN Fermi sheets at 295 K, with their orbits in a magnetic field, in our DFT code (6 atoms): 123 s on 16 vCPUs (AMD EPYC).", "r²SCAN Fermi sheets at 0 K, with their orbits in a magnetic field, in our DFT code, 2 runs (6 atoms): 35 to 77 s each on 16 vCPUs (AMD EPYC).", "PBEsol Fermi sheets at 295 K, with their orbits in a magnetic field, in our DFT code, in which at least one calculation stopped for want of memory: 223 s on 16 vCPUs (Intel Xeon).", "PBEsol Fermi sheets at 295 K, with their orbits in a magnetic field, in our DFT code (6 atoms): 76 s on 16 vCPUs (AMD EPYC).", "LAK Fermi sheets at 295 K, with their orbits in a magnetic field, in our DFT code, in which at least one calculation stopped for want of memory: 170 s on 16 vCPUs (Intel Xeon).", "LAK Fermi sheets at 295 K, with their orbits in a magnetic field, in our DFT code (6 atoms): 62 s on 16 vCPUs (AMD EPYC).", "HSE06 Fermi sheets at 295 K, with their orbits in a magnetic field, in our DFT code, in which at least one calculation stopped for want of memory: 253 s on 16 vCPUs (Intel Xeon).", "HSE06 Fermi sheets at 295 K, with their orbits in a magnetic field, in our DFT code (6 atoms): 73 s on 16 vCPUs (AMD EPYC).", "r²SCAN phonons and their Hall coefficient, in our DFT code (6 atoms): 4,895 s on 32 vCPUs (Intel Xeon).", "r²SCAN Fermi sheets at 295 K, for the sum over their triangles, in our DFT code, in which at least one calculation stopped for want of memory: 49 s on 16 vCPUs (Intel Xeon).", "r²SCAN Fermi sheets at 295 K, for the sum over their triangles, in our DFT code (6 atoms): 72 s on 32 vCPUs (Intel Xeon).", "PBEsol Fermi sheets at 295 K, for the sum over their triangles, in our DFT code, in which at least one calculation stopped for want of memory: 25 s on 16 vCPUs (AMD EPYC).", "PBEsol Fermi sheets at 295 K, for the sum over their triangles, in our DFT code (6 atoms): 72 s on 32 vCPUs (AMD EPYC).", "LAK Fermi sheets at 295 K, for the sum over their triangles, in our DFT code, in which at least one calculation stopped for want of memory: 49 s on 16 vCPUs (Intel Xeon).", "LAK Fermi sheets at 295 K, for the sum over their triangles, in our DFT code (6 atoms): 25 s on 32 vCPUs (AMD EPYC).", "HSE06 Fermi sheets at 295 K, for the sum over their triangles, in our DFT code, in which at least one calculation stopped for want of memory: 41 s on 16 vCPUs (AMD EPYC).", "HSE06 Fermi sheets at 295 K, for the sum over their triangles, in our DFT code (6 atoms): 83 s on 32 vCPUs (Intel Xeon)."]}